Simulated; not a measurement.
{"formula": "Ag2Au3Sb", "space_group": "Cmmm", "property": "relaxed structure and formation energy", "method": {"name": "r²SCAN", "program": "our DFT code", "known_error": "On alloys and other crystals with few anions or none in our tests, it missed measured formation enthalpies by 0.05 eV per atom and volumes by 1.5% on average. Its competing phases and elements may have used any of our builds. Put on one zero, their energies agreed within 0.13 meV per atom in nine of ten, but about one magnetic run in fifty ended in another state."}, "notes": ["A learned potential took the relaxation's first steps, and DFT finished it. No distortion of lower symmetry was looked for, except any that an order of spins or orbitals brings, so the crystal may be unstable against one.", "The values with spin–orbit coupling rest on a further run, with no atom moved. All the others leave it out. In our tests on six compounds, our DFT code and VASP differed by 0.01 eV per atom on average in the coupling's effect on the formation energy.", "The hull is built from a list of measured and predicted phases of these elements, in the same method. Most of those were relaxed by a learned potential and then loosely by DFT, which in a few left the potential's cell as it was.", "In our tests the cohesive energies of 22 transition metals missed by 0.4 eV per atom on average, and a compound carries its elements' errors in proportion.", "The states at the Fermi level are averaged over about 0.1 eV.", "A label such as Au1 counts that element's sites, in the structure's order.", "The formation energy is relative to fcc Ag, fcc Au and rhombohedral Sb.", "Our list of phases has no other structure of this formula, so none was compared."], "values": {"formation_energy_eV_per_atom": 0.017, "energy_above_hull_meV_per_atom": 87, "cohesive_energy_eV_per_atom": 3.08, "band_gap_eV": 0.0, "states_at_fermi_level_per_eV_per_atom": 0.27, "unenhanced_sommerfeld_coefficient_mJ_per_K2_per_mol_of_atoms": 0.63, "density_g_per_cm3": 13.73, "volume_Å3_per_atom": 18.71, "magnetic_order": "none", "formation_energy_with_spin_orbit_eV_per_atom": 0.027, "band_gap_with_spin_orbit_eV": 0.0, "states_at_fermi_level_with_spin_orbit_per_eV_per_atom": 0.28, "dimensions_of_bonding": 3, "is_polar": false, "nearest_neighbours_Å": {"Ag–Au": 2.89, "Au–Sb": 2.94}, "neighbours": {"Ag": "8 Au (2 at 2.89, 4 at 2.94 and 2 at 3.03 Å), 2 Ag at 2.93 Å and 2 Sb at 3.06 Å [cuboctahedron]", "Au1": "4 Sb at 2.94 Å, 4 Ag at 3.03 Å and 4 Au at 3.07 Å [cuboctahedron]", "Au2": "6 Ag (2 at 2.89 and 4 at 2.94 Å), 4 Au (2 at 2.92 and 2 at 3.07 Å) and 2 Sb at 3.04 Å [cuboctahedron]", "Sb": "8 Au (4 at 2.94 and 4 at 3.04 Å) and 4 Ag at 3.06 Å [cuboctahedron]"}, "lowest_mixture_of_other_formulas": [{"formula": "Ag2Au3", "space_group": "P4/m", "share_of_atoms": 0.417, "formation_energy_eV_per_atom": -0.071, "structure_is_from": "OQMD"}, {"formula": "AgAu", "space_group": "P4/mmm", "share_of_atoms": 0.333, "formation_energy_eV_per_atom": -0.079, "structure_is_by_analogy": true}, {"formula": "AuSb2", "space_group": "Pa-3", "share_of_atoms": 0.25, "formation_energy_eV_per_atom": -0.059, "structure_is_from": "the Materials Project"}], "energy_above_that_mixture_meV_per_atom": 87}, "structure": {"cell": {"a": 4.207, "b": 12.994, "c": 4.107}, "sites": [["Ag", "4i", 0, 0.3287, 0], ["Au", "2c", 0.5, 0, 0.5], ["Au", "4j", 0, 0.1721, 0.5], ["Sb", "2a", 0, 0, 0]], "relaxed_in": "r²SCAN", "before_relaxation": {"source": "a calculated one from the Alexandria database", "space_group": "Cmmm", "cell": {"a": 4.308, "b": 12.906, "c": 4.145}, "sites": [["Ag", "4i", 0, 0.3299, 0], ["Au", "2c", 0.5, 0, 0.5], ["Au", "4j", 0, 0.1708, 0.5], ["Sb", "2a", 0, 0, 0]]}}, "notes_on_the_results": {"notes": ["No lower state came from starting with parallel or opposed spins."]}, "run_times": {"relaxation_and_ground_state": ["The learned potential PET-MAD, first guess at the structure, which DFT may not use (6 atoms): 8 s on 4 vCPUs (AMD EPYC).", "Our DFT code, r²SCAN single point, 9 runs: from 4 s (6 atoms, 270 k-points, light settings) to 36 s (12 atoms, 144 k-points, spin-polarised, light settings) on 4 vCPUs, summing to 2.2 min.", "Our DFT code, r²SCAN single point, 2 runs (12 atoms, 144 k-points, spin-polarised, light settings): 11 to 16 s each on 16 vCPUs (Intel Xeon).", "Our DFT code, r²SCAN relaxation (6 atoms, 336 k-points, 10 steps): 32 s on 4 vCPUs (Intel Xeon).", "Our DFT code, r²SCAN relaxation (6 atoms, 768 k-points, 5 steps): 21 s on 16 vCPUs (Intel Xeon).", "Our DFT code, r²SCAN single point with band energies (6 atoms, 400 k-points, bands at 318 k-points): 6 s on 16 vCPUs (AMD EPYC).", "Our DFT code, r²SCAN single point with density of states (6 atoms, 192 k-points, 1,536-point k-mesh for the density of states): 18 s on 4 vCPUs (Intel Xeon).", "Our DFT code, r²SCAN+SOC single point with density of states (6 atoms, 192 k-points, 1,536-point k-mesh for the density of states): 29 s on 16 vCPUs (Intel Xeon).", "Together these used 35 vCPU-minutes."]}}